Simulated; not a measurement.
{"title": "Ligand exchange on a hydrogen-ended face, on Si(100)-(2×1), with one H on each dimer atom: Ti(OMe)₄ monomer binds at Si–H and loses OMe as MeOH", "sort": "ligand exchange on a hydrogen-ended face", "process": "Steps of this sort occur in a precursor's half-cycle of atomic layer deposition. These molecules and this surface are one of many combinations that were calculated for comparison, and need not be a working process.", "equation": "Si–H* + Ti(OMe)₄ → Si–Ti(OMe)₃* + MeOH", "notation": "A star marks what is bound to the surface. OMe is methoxo. Ti(OMe)₄ arrives as a monomer. Such compounds can form dimers or chains, and the energies leave out what it takes to part those.", "surface": "Si(100)-(2×1), with one H on each dimer atom", "molecules": ["Ti(OMe)₄, tetramethoxotitanium", "MeOH, methanol"], "series": [{"series": "on several surfaces: Ti(OMe)₄ monomer binds at X–H and loses OMe as MeOH", "what_changes": "the surface", "here": "Si(100)-(2×1), with one H on each dimer atom"}, {"series": "on Si(100)-(2×1), with one H on each dimer atom: M(OMe)₄ binds at Si–H and loses OMe as MeOH", "what_changes": "the central atom M", "here": "Ti (monomer)"}, {"series": "on Si(100)-(2×1), with one H on each dimer atom: TiL₄ binds at Si–H and loses L as HL", "what_changes": "the ligand L", "here": "OMe (monomer)"}, {"series": "on Si(100)-(2×1), with one H on each dimer atom: a precursor of Ti binds at Si–H and loses OMe as MeOH", "what_changes": "the rest of the precursor", "here": "Ti(OMe)₄ monomer"}], "method": {"slab": "The slab was cut from the bulk crystal, with 7 atomic layers and an H-capped back. The lowest 2 layers and their H are held. The cell has r²SCAN+rVV10's own lattice constants. This is the flat monohydride, whereas a wafer that was last cleaned in HF is rougher and richer in H. For this record DFT relaxed all but the 32 held atoms of the slab's 80 (Si₅₆H₂₄), in a periodic cell of 10.87 by 10.87 Å at 90° (1.18 nm²) that is 30 Å high. Any DFT that went into making the slab beforehand, as for its lattice constants, was done in our DFT code, another plane-wave PAW code.", "dft": "Plane-wave PAW DFT in VASP 6.6.1, with a cutoff of 500 eV, a 2×2 mesh of k-points shifted from Γ by 0.5 and 0.5 of a step, Gaussian smearing of 0.01 eV and a dipole correction. Each gas is one molecule in a box, at the same cutoff. The PAW datasets are VASP's C_GW_new, H_GW, O_GW_new, Si and Ti_sv_GW, whose projectors are applied in real space on slabs. Structures were converged on r²SCAN+rVV10's own forces, to 0.03 eV/Å unless a doubt says otherwise, by our optimiser, in which a learned potential only chooses the next point. Each energy is then a single point from a fresh start, with its total moment held at a whole number. Where a closed shell on a slab had orbitals that polarise easily, or a narrow gap, a start with opposed moments was tried too, and a triplet if that won, if the gap was narrow or, in r²SCAN+rVV10, if one atom had filled and empty levels close together. A molecule with a small gap was tried at other total moments. Other methods began from r²SCAN+rVV10's moments, and on a slab kept an open shell's total. The lowest state is given, and that search can miss a lower one. The values in HSE06-D3(BJ), rev-vdW-DF2 and RPBE are such single points on r²SCAN+rVV10's structures, and not those methods' own minima or saddles. RPBE has no dispersion term, so can put a state that dispersion binds, as it does a large adsorbed molecule, far too high. Short launches in RPBE start each run, seed its spins, and print the charges of r²SCAN+rVV10's orbitals, which they then hold still. Their energies and forces, of which VASP can warn, aren't used.", "search": "Paths were searched with the potential PET-MAD (PET-MAD-S 1.6, learned from r²SCAN without spin), with D3(BJ) added. From 2 choices of reacting atoms it relaxed 224 poses with the bonds half made, tried to climb from 32 of them to saddles, and drove the bonds from 20 other starts, and found 52 paths, repeats included. A second learned potential made 168 further searches for saddles and relaxed 200 poses of the adsorbed gas. 8 of the lowest paths were then tried in DFT. The record gives one that runs downhill from the gas if there is one, and otherwise the lowest, preferring those without side reactions. Each saddle has a negative curvature in DFT, and was followed down on both sides. A lower path, or another reaction altogether, may exist. Any barrier between the gas and the path's start wasn't searched for in DFT.", "clusters": "A value “on a cluster” is the slab's in HSE06-D3(BJ), plus the named method's less HSE06-D3(BJ)'s on C4H22O4Si4Ti, which is cut from each structure around the reacting atoms, with H on its 8 cut bonds. A gas is its own cluster. Those runs are PySCF's, all-electron and scalar-relativistic (X2C), with density fitting and no counterpoise correction. The functionals are in x2c-TZVPPall with added diffuse functions, and the VV10 and rVV10 terms are evaluated on densities that were converged without them. Whatever the cluster leaves out, such as most of a molecule's binding by dispersion, stays the hybrid's. As a test of the cut, the change from r²SCAN+rVV10 to HSE06-D3(BJ) in the barrier differs by 0.04 eV between cluster and slab, or 4% of that value. In six other cases, ωB97M-V's values on a cluster lay a mean 0.07 eV (6%) from its values on the whole slab in our DFT code, mostly binding more, and 0.19 eV (25%) for one adsorption.", "zero_point_terms": "They are harmonic, from the vibrations of 15 atoms at and around the reacting bonds, with all the others held. Each is for r²SCAN+rVV10's own states, and needn't suit a method whose value is between others. None is given for a value whose free molecule isn't wholly among those atoms. DFT's are from central differences of 0.03 Å, which soften the turning of an X–H, so that a free H₂'s or HF's reads up to about 200i cm⁻¹. "}, "known_errors": ["This sort of step hasn't been checked against measurements. Where 17 of our saddles' energies from the gas were set against experiments, mostly for small molecules on silicon and metals, r²SCAN+rVV10 was off by 0.38 eV on average (70% of their mean size), and too low in 16. On the same structures the error was 0.30 eV (55%) in rev-vdW-DF2, 0.28 eV (51%) in RPBE. These checks, and any counts of repeated searches, are from calculations in our DFT code, another code. On our DFT code's structures for 81 cases, VASP's barriers and energies differed from that code's by a mean 0.016 eV in r²SCAN+rVV10 (1.4% of their mean size), by 0.009 eV or less in HSE06-D3(BJ) and RPBE (under 1%), and by 0.031 eV in rev-vdW-DF2 (3%). In the 38 quickest of 64 cases that were repeated whole, r²SCAN+rVV10's values differed by a median 0.013 eV (1%). But three of those searches ended with another path or site, and had values up to fourfold, or 1.5 eV, apart.", "In 97 random steps of this kind, searched with one potential, a second search with twice the tries found a path more than 0.1 eV lower, or one with no barrier, in 16, where barriers averaged 0.9 eV. Three slower ones hadn't ended, and neither search can find a mechanism that wasn't among its routes.", "In our DFT code, a finer k-mesh moved barriers and reaction energies by under 0.01 eV on average (under 1%), and by 0.17 eV at most.", "Energies are electronic ones, extrapolated to no smearing, with no zero-point, thermal or entropy terms and no spin–orbit coupling. They hold for this slab and coverage, and the slab's size wasn't varied for this case."], "reacting_bonds": {"site_and_mechanism": "at a SiH bonded to three Si, with that group's own hydrogen", "bonds_to_form": ["H79–O88", "Ti81–Si55"], "bonds_to_break": ["Si55–H79"], "bonds_free_to_break_or_stay": ["Ti81–O88"]}, "outcome": "One saddle was found on the path.", "values": [{"quantity": "barrier", "definition": "The energy of the saddle less that of the adsorbed complex. The path itself starts 0.07 eV above the latter, and no barrier between those two was calculated.", "eV": {"r²SCAN+rVV10": 1.21, "HSE06-D3(BJ)": 1.12, "rev-vdW-DF2": 1.15, "RPBE": 1.25, "ωB97M-V on a cluster": 1.35}, "agreement": "The slab's 3 methods with dispersion span 0.09 eV, or 7% of r²SCAN+rVV10's value.", "zero_point_term_to_add_eV": {"r²SCAN+rVV10": -0.01}}, {"quantity": "saddle's energy from the gas", "definition": "The energy of the saddle less that of the reactants apart. It's negative where the saddle lies below the gas's level.", "eV": {"r²SCAN+rVV10": 0.66, "HSE06-D3(BJ)": 0.49, "rev-vdW-DF2": 0.63, "RPBE": 1.75, "ωB97M-V on a cluster": 0.74}, "agreement": "The slab's 3 methods with dispersion agree on the sign, and span 0.17 eV, or 26% of r²SCAN+rVV10's value. RPBE, without dispersion, has the same sign as r²SCAN+rVV10."}, {"quantity": "reverse barrier", "definition": "The energy of the saddle less that of the path's end.", "eV": {"r²SCAN+rVV10": 0.68, "HSE06-D3(BJ)": 0.7, "rev-vdW-DF2": 0.62, "RPBE": 0.57, "ωB97M-V on a cluster": 0.88}, "agreement": "The slab's 3 methods with dispersion span 0.08 eV, or 12% of r²SCAN+rVV10's value.", "zero_point_term_to_add_eV": {"r²SCAN+rVV10": -0.13}}, {"quantity": "largest rise", "definition": "Each method's own largest rise from one state to a later one, between the reactants and the products, among the states that it calculated. In r²SCAN+rVV10 it's from the adsorbed complex to the saddle.", "eV": {"r²SCAN+rVV10": 1.21, "HSE06-D3(BJ)": 1.12, "rev-vdW-DF2": 1.15, "RPBE": 1.75, "ωB97M-V on a cluster": 1.35}, "agreement": "The slab's 3 methods with dispersion span 0.09 eV, or 7% of r²SCAN+rVV10's value.", "zero_point_term_to_add_eV": {"r²SCAN+rVV10": -0.01}}, {"quantity": "adsorption energy", "definition": "The energy of the adsorbed complex less that of the reactants apart. It's negative where the gas binds, before it reacts. Only places near the reacting sites were searched.", "eV": {"r²SCAN+rVV10": -0.55, "HSE06-D3(BJ)": -0.63, "rev-vdW-DF2": -0.51, "RPBE": 0.5, "ωB97M-V on a cluster": -0.62}, "agreement": "The slab's 3 methods with dispersion agree on the sign, and span 0.12 eV, or 22% of r²SCAN+rVV10's value. RPBE, without dispersion, has the opposite sign to r²SCAN+rVV10."}, {"quantity": "reaction energy", "definition": "The energy of the products apart less that of the reactants apart. It's negative where the step releases energy. The surface after was relaxed from this path's end, and may not be in its lowest form.", "eV": {"r²SCAN+rVV10": 0.65, "HSE06-D3(BJ)": 0.33, "rev-vdW-DF2": 0.59, "RPBE": 1.2, "ωB97M-V on a cluster": 0.48}, "agreement": "The slab's 3 methods with dispersion agree on the sign, and span 0.32 eV, or 49% of r²SCAN+rVV10's value. RPBE, without dispersion, has the same sign as r²SCAN+rVV10."}, {"quantity": "reaction energy before anything leaves", "definition": "The energy of the path's end less that of the reactants apart.", "eV": {"r²SCAN+rVV10": -0.02, "HSE06-D3(BJ)": -0.22, "rev-vdW-DF2": 0.01, "RPBE": 1.19, "ωB97M-V on a cluster": -0.14}, "agreement": "The slab's 3 methods with dispersion lie on both sides of zero, and span 0.23 eV."}, {"quantity": "desorption energy of what leaves", "definition": "The energy of the products apart less that of the path's end. It includes the surface's relaxation afterwards, and no barrier to it was searched for.", "eV": {"r²SCAN+rVV10": 0.67, "HSE06-D3(BJ)": 0.54, "rev-vdW-DF2": 0.58, "RPBE": 0.01, "ωB97M-V on a cluster": 0.62}, "agreement": "The slab's 3 methods with dispersion agree on the sign, and span 0.13 eV, or 19% of r²SCAN+rVV10's value.", "zero_point_term_to_add_eV": {"r²SCAN+rVV10": -0.07}}], "rate_constants": {"about": "log₁₀ of rates in s⁻¹ over one saddle at one site, by harmonic transition-state theory. Each takes its method's energies, and r²SCAN+rVV10's quantum vibrations of the atoms that the zero-point terms cover, with those under 50 cm⁻¹ raised to that. The spread is that of the methods with dispersion. It isn't the whole error, since tunnelling, other paths, anharmonic motion and the other atoms' entropy are left out. None is given where a barrier is too low for the theory, or from a molecule that the method binds by under 3kT. They haven't been checked against measurements, and aren't rates of growth or etching.", "tables": [{"of": "From the adsorbed complex over the saddle. The molecule can desorb instead, so this doesn't rank gases by how readily they react.", "rates": [{"celsius": 100, "log10_per_second": {"r²SCAN+rVV10": -3.7, "HSE06-D3(BJ)": -2.4, "rev-vdW-DF2": -2.8, "RPBE": null, "ωB97M-V on a cluster": -5.6}, "spread_in_decades": 3.2}, {"celsius": 200, "log10_per_second": {"r²SCAN+rVV10": -0.2, "HSE06-D3(BJ)": 0.7, "rev-vdW-DF2": 0.5, "RPBE": null, "ωB97M-V on a cluster": -1.7}, "spread_in_decades": 2.4}, {"celsius": 300, "log10_per_second": {"r²SCAN+rVV10": 2.0, "HSE06-D3(BJ)": 2.8, "rev-vdW-DF2": 2.6, "RPBE": null, "ωB97M-V on a cluster": 0.8}, "spread_in_decades": 2.0}, {"celsius": 400, "log10_per_second": {"r²SCAN+rVV10": 3.6, "HSE06-D3(BJ)": 4.3, "rev-vdW-DF2": 4.1, "RPBE": null, "ωB97M-V on a cluster": 2.5}, "spread_in_decades": 1.8}]}, {"of": "Backwards from the path's end over the saddle. The molecule can desorb instead, so this doesn't rank gases by how readily they react.", "rates": [{"celsius": 100, "log10_per_second": {"r²SCAN+rVV10": 5.3, "HSE06-D3(BJ)": 5.0, "rev-vdW-DF2": 6.1, "RPBE": null, "ωB97M-V on a cluster": 2.7}, "spread_in_decades": 3.4}, {"celsius": 200, "log10_per_second": {"r²SCAN+rVV10": 6.9, "HSE06-D3(BJ)": 6.7, "rev-vdW-DF2": 7.5, "RPBE": null, "ωB97M-V on a cluster": 4.8}, "spread_in_decades": 2.7}, {"celsius": 300, "log10_per_second": {"r²SCAN+rVV10": 8.0, "HSE06-D3(BJ)": 7.7, "rev-vdW-DF2": 8.4, "RPBE": null, "ωB97M-V on a cluster": 6.2}, "spread_in_decades": 2.2}, {"celsius": 400, "log10_per_second": {"r²SCAN+rVV10": 8.7, "HSE06-D3(BJ)": 8.5, "rev-vdW-DF2": 9.1, "RPBE": null, "ωB97M-V on a cluster": 7.2}, "spread_in_decades": 1.9}]}]}, "notes": ["A separate search over sites and conformers found no product of this equation alone that lies more than 0.05 eV below this path's.", "HSE06-D3(BJ)'s exact exchange is on VASP's coarser grid (PRECFOCK = Fast). "], "states": {"about": "All of these are r²SCAN+rVV10's, unless a key names another method. An atom's number is its place in the cell, and a bonded neighbour is any atom within about 1.3 times the sum of the covalent radii, which at a saddle can be a mere contact. Energies count from the surface before the step, with any arriving gas far away. An imaginary wavenumber is from DFT's curvature along a direction that the optimiser's model gave, so its size is roughly a lower limit. Stiff vibrations are the harmonic ones above 1300 cm⁻¹, of the atoms around the reacting bonds alone. A slab's gap and edges are those of the whole thin slab at its k-points, surface states and underside included, so they aren't the material's own. Those points omit Γ, so they can overstate even the slab's gap, and serve only to compare states. Where a molecule has no bound empty level, its LUMO is a state of its box. The dipole is the whole cell's, and is positive where its positive end is on top. Bader's charges are left out where their basins were doubtful, and on a slab with covalent bonds between like atoms, where their signs can mislead. Hirshfeld's are on another scale, and are usually several times smaller. ", "in_order": [{"state": "the surface before the step", "is": "a minimum", "lengths_Å": {"Si55–H79": 1.49}, "stiff_vibrations_per_cm": [2152, 2159], "bonded_neighbours_Å": {"Si55": "H79 1.49, Si47 2.35, Si42 2.36, Si54 2.41", "H79": "Si55 1.49"}, "hirshfeld_charges_e": {"Si55": 0.07, "H79": -0.07}, "gap_eV": {"r²SCAN+rVV10": 1.69, "HSE06-D3(BJ)": 2.12}, "band_edges_from_the_vacuum_eV": {"r²SCAN+rVV10": {"highest_filled": -5.26, "lowest_empty": -3.56}, "HSE06-D3(BJ)": {"highest_filled": -5.5, "lowest_empty": -3.38}}, "dipole_e_Å": 0.04}, {"state": "the arriving gas", "is": "a molecule of TiC₄H₁₂O₄", "lengths_Å": {"Ti81–O88": 1.8}, "stiff_vibrations_per_cm": [1463, 1479, 1481, 2975, 3043, 3049], "bonded_neighbours_Å": {"Ti81": "O93 1.80, O98 1.80, O83 1.80, O88 1.80", "O88": "C87 1.40, Ti81 1.80"}, "hirshfeld_charges_e": {"O88": -0.34}, "homo_lumo_gap_eV": {"r²SCAN+rVV10": 4.83, "HSE06-D3(BJ)": 6.11}}, {"state": "the adsorbed complex", "is": "a minimum off the path, the lowest that was found with the gas whole, which may lie at another site", "energy_eV": -0.55, "lengths_Å": {"Ti81–O88": 1.8, "Ti81–H79": 2.89, "Ti81–Si55": 4.04}, "stiff_vibrations_per_cm": [1452, 1464, 1470, 2178, 2184, 2962, 3029, 3054], "bonded_neighbours_Å": {"Si55": "H79 1.49, Si42 2.35, Si47 2.36, Si54 2.40", "H79": "Si55 1.49", "Ti81": "O83 1.80, O88 1.80, O93 1.80, O98 1.83", "O88": "C87 1.40, Ti81 1.80"}, "hirshfeld_charges_e": {"Si55": 0.08, "H79": -0.07, "O88": -0.32}, "gap_eV": {"r²SCAN+rVV10": 1.69, "HSE06-D3(BJ)": 2.12}, "dipole_e_Å": 0.18}, {"state": "the path's start", "is": "a minimum", "energy_eV": -0.48, "lengths_Å": {"H79–O88": 2.66, "Ti81–Si55": 4.19, "Si55–H79": 1.49, "Ti81–O88": 1.82}}, {"state": "the saddle", "is": "a saddle", "energy_eV": 0.66, "lengths_Å": {"H79–O88": 1.1, "Ti81–Si55": 3.57, "Si55–H79": 1.98, "Ti81–O88": 2.0}, "angles_deg": {"Si55–H79–O88": 171, "Ti81–O88–H79": 92, "H79–Si55–Ti81": 37, "O88–Ti81–Si55": 59}, "stiff_vibrations_per_cm": [1435, 1464, 1483, 1672, 2121, 3017, 3105, 3125], "bonded_neighbours_Å": {"Si55": "Si47 2.37, Si42 2.38, Si54 2.42", "H79": "O88 1.10", "Ti81": "O98 1.75, O83 1.77, O93 1.80, O88 2.00", "O88": "H79 1.10, C87 1.44, Ti81 2.00"}, "hirshfeld_charges_e": {"Si55": -0.08, "H79": 0.04, "O88": -0.21}, "gap_eV": {"r²SCAN+rVV10": 1.68, "HSE06-D3(BJ)": 2.11}, "dipole_e_Å": 0.81}, {"state": "the path's end", "is": "a minimum", "energy_eV": -0.02, "lengths_Å": {"H79–O88": 0.97, "Ti81–Si55": 2.63, "Si55–H79": 3.15, "Ti81–O88": 2.23}, "bonded_neighbours_Å": {"Si55": "Si42 2.36, Si47 2.37, Si54 2.41, Ti81 2.63", "H79": "O88 0.97", "Ti81": "O83 1.77, O98 1.82, O93 1.83, O88 2.23, Si55 2.63", "O88": "H79 0.97, C87 1.44, Ti81 2.23"}, "hirshfeld_charges_e": {"Si55": -0.12, "H79": 0.12, "O88": -0.18}, "gap_eV": {"r²SCAN+rVV10": 1.69, "HSE06-D3(BJ)": 2.12}, "dipole_e_Å": 0.56}, {"state": "the surface after the step", "is": "a minimum", "lengths_Å": {"Ti81–Si55": 2.58}, "stiff_vibrations_per_cm": [2120], "bonded_neighbours_Å": {"Si55": "Si42 2.36, Si47 2.36, Si54 2.41, Ti81 2.58", "Ti81": "O83 1.76, O93 1.79, O98 1.79, Si55 2.58"}, "hirshfeld_charges_e": {"Si55": -0.13}, "gap_eV": {"r²SCAN+rVV10": 1.7, "HSE06-D3(BJ)": 2.13}, "band_edges_from_the_vacuum_eV": {"r²SCAN+rVV10": {"highest_filled": -4.54, "lowest_empty": -2.85}, "HSE06-D3(BJ)": {"highest_filled": -4.82, "lowest_empty": -2.69}}, "dipole_e_Å": 0.51}, {"state": "the leaving gas", "is": "a molecule of CH₄O", "lengths_Å": {"H79–O88": 0.96}, "stiff_vibrations_per_cm": [1366, 1464, 1488, 1499, 2981, 3037, 3109, 3799], "bonded_neighbours_Å": {"H79": "O88 0.96", "O88": "H79 0.96, C87 1.42"}, "hirshfeld_charges_e": {"H79": 0.16, "O88": -0.24}, "homo_lumo_gap_eV": {"r²SCAN+rVV10": 6.38, "HSE06-D3(BJ)": 7.05}}]}, "structures": {"about": "Positions in Å of the reacting groups and the atoms that hold them, with the vacuum along +z. The slab is periodic in its plane, so two bonded atoms may be printed a cell apart. The minima and saddles are r²SCAN+rVV10's.", "the path's start": "Si42 6.87 9.44 13.73; Si47 9.59 12.15 13.71; Si54 10.36 8.66 14.94; Si55 8.66 10.37 14.93; H79 8.29 10.79 16.31; Ti81 7.77 11.09 18.96; C82 10.64 10.35 18.56; O83 9.28 10.10 18.78; H84 11.03 11.10 19.26; H85 11.21 9.43 18.69; H86 10.81 10.72 17.54; C87 5.22 10.61 17.48; O88 6.41 10.24 18.11; H89 5.37 10.75 16.40; H90 4.81 11.55 17.89; H91 4.46 9.83 17.62; C92 7.01 10.35 21.74; O93 7.35 11.24 20.71; H94 6.77 10.92 22.65; H95 7.84 9.67 21.96; H96 6.13 9.75 21.47; C97 8.11 13.90 17.57; O98 8.01 12.73 18.31; H99 9.03 14.44 17.82; H100 7.26 14.56 17.76; H101 8.13 13.68 16.49", "the saddle": "Si42 6.93 9.47 13.72; Si47 9.56 12.11 13.77; Si54 10.31 8.69 14.94; Si55 8.61 10.41 15.13; H79 7.42 10.22 16.69; Ti81 8.30 11.21 18.59; C82 11.28 10.62 18.32; O83 9.92 10.49 18.67; H84 11.50 11.65 18.03; H85 11.90 10.34 19.17; H86 11.50 9.96 17.47; C87 5.54 10.65 17.54; O88 6.89 10.15 17.65; H89 5.48 11.38 16.73; H90 5.27 11.13 18.49; H91 4.87 9.82 17.34; C92 7.95 10.42 21.43; O93 7.64 11.15 20.26; H94 8.08 11.11 22.26; H95 8.86 9.83 21.30; H96 7.12 9.74 21.66; C97 8.26 14.10 17.37; O98 8.24 12.87 18.05; H99 9.13 14.68 17.67; H100 7.35 14.66 17.60; H101 8.30 13.92 16.29", "the path's end": "Si42 6.90 9.46 13.72; Si47 9.57 12.12 13.74; Si54 10.34 8.69 14.93; Si55 8.63 10.39 15.04; H79 5.96 9.79 16.59; Ti81 8.17 10.97 17.57; C82 11.22 10.98 18.36; O83 9.90 11.12 17.94; H84 11.80 11.88 18.11; H85 11.26 10.82 19.44; H86 11.68 10.12 17.86; C87 5.08 10.87 17.99; O88 6.05 10.70 16.93; H89 4.09 10.60 17.62; H90 5.10 11.93 18.25; H91 5.35 10.26 18.85; C92 8.56 8.65 19.37; O93 7.77 9.50 18.57; H94 8.60 9.03 20.40; H95 9.58 8.57 18.98; H96 8.11 7.65 19.39; C97 8.13 13.81 18.50; O98 7.56 12.63 17.99; H99 9.22 13.78 18.44; H100 7.83 13.96 19.54; H101 7.77 14.67 17.91"}, "run_times": ["search for the step's paths with the learned potential PET-MAD and D3(BJ) (101 atoms): 2,694 s on 16 vCPUs (AMD EPYC).", "first guesses at the step's saddles with the learned potential PET-MAD and D3(BJ) (101 atoms): 385 s on 16 vCPUs (AMD EPYC).", "searches for saddles and their ends with a learned potential, and not DFT, 3 runs (101 atoms): 10 to 95 s each on one shared H100.", "relaxations with a learned potential, and not DFT, 2 runs (95 to 101 atoms): 31 to 41 s each on one shared H100.", "checks of the proposed structures with the learned potential PET-MAD and D3(BJ), 2 runs (101 atoms): 40 to 268 s each on 8 vCPUs (AMD EPYC, Intel Xeon).", "search for the lowest product with the learned potential PET-MAD and D3(BJ) (101 atoms): 428 s on 16 vCPUs (AMD EPYC).", "single points of a molecule or a capped cluster in HSE06-D3(BJ), ωB97M-V, r²SCAN+rVV10, in a triple-zeta basis, in PySCF, 3 runs (6 to 21 atoms): 23 to 154 s each on 8 vCPUs (AMD EPYC, Intel Xeon).", "single points of a molecule or a capped cluster in HSE06-D3(BJ), ωB97M-V, r²SCAN+rVV10, in a triple-zeta basis, in PySCF, 4 runs (29 to 35 atoms): 310 to 464 s each on 16 vCPUs (AMD EPYC, Intel Xeon)."]}